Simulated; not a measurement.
{"formula": "Ni2RuPt3", "space_group": "Cmmm", "property": "orbital make-up of the electronic states", "method": {"name": "r²SCAN, with Löwdin's projections of the states", "program": "our DFT code", "known_error": "In our tests on 61 crystals, our DFT code and VASP agreed within 0.05 eV on a centre and 1 point on a share nine times in ten, but another choice of orbitals often changes a share by 10 to 60% of itself, and typically moves a centre by 0.1 eV, or by 0.3 for an early metal's d and 0.7 for a metal's p."}, "notes": ["Our DFT code projects the states on free atoms' orbitals, made orthogonal by Löwdin's method, and our own script averages over energy, so counts and shares are approximate.", "A shell's centre is the mean energy of the middle 80% of its filled states, over all its element's atoms, and its marks are the means around their 10% and 90% points. Its count includes its share of the bonds, so a formally empty shell has one too.", "Energies are from the Fermi level, and states are counted down to −12 eV. A shell may have gaps between its marks, so its centre is a mean and needn't be a level. Weight in a distant band can pull a mark far out, and the centre too.", "Densities of states are of both spins, and are converged to about 5%, except beside narrow peaks and in dips. Those at the Fermi level are averaged over about 0.1 eV, so beside a steep edge they take in its tail.", "The rest of the states lies in shells that aren't named, such as most elements' outer s, or in no orbital, as between the atoms. Most metals' empty p shells aren't projected on, so their neighbours' counts and shares take in part of that weight.", "These states are calculated without spin–orbit coupling, which would split Pt 5d.", "The remaining notes are on the crystal's structure and ground state.", "The magnetic orders were compared without spin–orbit coupling, which is strong on Ru, and can change which is lowest.", "r²SCAN can give a metal moments that are too large, or that the real one lacks, and can choose the wrong order."], "values": {"filled_shells": {"Ni 3d": {"electrons_per_atom": 8.7, "centre_eV": -1.99, "lower_mark_eV": -4.3, "upper_mark_eV": -0.6}, "Ru 4d": {"electrons_per_atom": 7.2, "centre_eV": -3.11, "lower_mark_eV": -6.2, "upper_mark_eV": -0.5}, "Pt 5d": {"electrons_per_atom": 8.9, "centre_eV": -3.94, "lower_mark_eV": -6.2, "upper_mark_eV": -1.1}}, "states_at_the_fermi_level_per_eV_per_atom": 1.07, "mean_states_per_eV_per_atom_in_ranges_from_the_fermi_level": {"−1.5 to 0 eV": 1.43, "−0.3 to 0 eV": 1.15, "0 to 0.3 eV": 1.14, "0 to 1.5 eV": 0.77}, "shares_at_the_fermi_level_percent": {"Ni 3d": 39, "Pt 5d": 32, "Ru 4d": 23, "the rest": 6}, "states_at_the_fermi_level_per_eV_per_atom_of_its_element": {"Ni 3d": 1.26, "Ru 4d": 1.47, "Pt 5d": 0.69}}, "structure": {"cell": {"a": 3.815, "b": 11.47, "c": 7.454}, "sites": [["Ni", "2a", 0, 0, 0], ["Ni", "2d", 0, 0, 0.5], ["Ni", "4i", 0, 0.3313, 0], ["Ru", "4j", 0, 0.3291, 0.5], ["Pt", "4l", 0, 0.5, 0.2453], ["Pt", "8n", 0, 0.1651, 0.2443]], "relaxed_in": "r²SCAN", "starting_structure": "a calculated one from the Alexandria database"}, "ground_state": {"method": "r²SCAN", "program": "our DFT code", "energy_above_hull_meV_per_atom": 56, "magnetic_order": "ferromagnetic"}, "notes_on_the_results": {"notes": ["Within 1.5 eV of the Fermi level the density of states, per eV and atom and averaged over about 0.1 eV, is highest (1.83) at the lower end of that range. Within 1.5 eV of the Fermi level it is lowest (0.30) at the upper end of that range."]}, "run_times": {"this_property": ["Our DFT code, r²SCAN single point with density of states (12 atoms, 500 k-points, 2,916-point k-mesh for the density of states, spin-polarised): 2.6 min on 16 vCPUs (Intel Xeon)."]}}